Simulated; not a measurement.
{"material": "amorphous Ga₀.₇Zr₀.₃O₁.₆₅ on 4H-SiC", "family": "amorphous insulators on GaN and silicon carbide", "design": {"channel": "4H-SiC", "host": "Ga", "guest": "Zr", "share": 0.3, "nitrogen": 0}, "what": "one cell of amorphous Ga₀.₇Zr₀.₃O₁.₆₅", "formula": "Ga30Zr13O71", "method": "Quenched from the melt with the learned potential PET-MAD, which also gave the vibrations, and relaxed with its cell in r²SCAN (our DFT code). The gap with vibrations is from one snapshot, so its difference from the gap at rest is noisy. A gap is at Γ. It passes over one filled level for every 20 anions, and up to as many empty ones that are spread over fewer than ten atoms. The optical permittivity is from r²SCAN in VASP.", "check_against_measurements": {"summary": "Barriers for holes were compared with 18 photoemission values from three groups, mostly of simple oxides on GaN. A change of insulator within one group's values was 0.63 eV off, against 1.03 eV for predicting no change, but among the metal oxides alone it was hardly better than predicting no change. Barriers for electrons failed the same check (1.6 eV off, no better than no change), and oxynitrides, the interface's own dipole and the other properties are unchecked.", "properties": {"barrier for holes": {"bar": "missed, with an error in a change of 0.63 eV, where 0.5 was allowed and predicting no change gives 1.03", "least_change_taken_as_resolved": "0.65 eV"}}, "failed": {"barrier for electrons": "an error in a change of 1.63 eV, against a bar of 0.50 and 1.60 for predicting no change"}}, "known_limit": "Against 12 measured cases on GaN and SiC, ten of this method's conduction edges were within about 0.8 eV, as often high as low. MgO's was about 3 eV too low, and that of an oxide of Al and Ti 1.5 eV too high. So a change in the barrier for electrons between insulators was no better than predicting none.", "caveats": ["By our own rule, a cell is partly crystallised if its cations' strongest Bragg peak is over half a perfect crystal's. Glassy ones have 0.15 to 0.4 of it, and some lie between.", "The hybrid's gaps of these glasses can miss those of real films by about 2 eV either way. Silica's is 9.9 eV against a measured 8.9 (Afanas'ev and Stesmans, 2000), and MgO's barriers on GaN are 2.3 eV for holes and 0.1 for electrons, against a measured 1.2 and 2.8 (Supardan and colleagues, 2019)."], "quench_ps": 14.1, "partly_crystallised": false, "density_g_cm3": 5.193, "optical_permittivity_zz": 3.868, "gap_ev": {"r2scan": 3.361, "hse06": 4.468, "dielectric_dependent_pbe0": 5.295, "dielectric_dependent_pbe0_with_vibrations": 5.131}, "cations": {"Ga": {"anions_around": 4.533, "median_bond_angstrom": 1.878}, "Zr": {"anions_around": 6.846, "median_bond_angstrom": 2.136}}, "largest_force_left_ev_angstrom": 0.048, "structure_from_learned_potential": {"lattice_angstrom": [[11.308, 0.0, 0.0], [0.0, 11.308, 0.0], [0.0, 0.0, 11.308]], "sites_fractional": [["Ga", 0.9022, 0.1762, 0.8027], ["O", 0.4994, 0.1475, 0.9434], ["O", 0.2456, 0.6386, 0.9158], ["O", 0.7718, 0.9389, 0.674], ["O", 0.2422, 0.5094, 0.4028], ["O", 0.4269, 0.1055, 0.5515], ["Ga", 0.4619, 0.4096, 0.6639], ["Ga", 0.7552, 0.415, 0.7458], ["O", 0.4764, 0.3813, 0.4986], ["Zr", 0.5274, 0.9491, 0.5566], ["O", 0.0907, 0.2252, 0.2055], ["O", 0.6273, 0.9503, 0.9543], ["Zr", 0.4386, 0.2911, 0.063], ["Zr", 0.3717, 0.3993, 0.3369], ["O", 0.5072, 0.3093, 0.2257], ["O", 0.0788, 0.3464, 0.5156], ["O", 0.5058, 0.2707, 0.7399], ["Zr", 0.2654, 0.6761, 0.4771], ["O", 0.1172, 0.9091, 0.7069], ["O", 0.3557, 0.2204, 0.3596], ["Ga", 0.5728, 0.5404, 0.163], ["Ga", 0.6248, 0.4496, 0.4824], ["O", 0.472, 0.499, 0.0431], ["O", 0.7304, 0.5041, 0.1242], ["Ga", 0.9248, 0.3021, 0.5442], ["Ga", 0.8206, 0.3197, 0.3168], ["O", 0.0674, 0.6003, 0.5144], ["O", 0.248, 0.6765, 0.6591], ["O", 0.4936, 0.5256, 0.3049], ["O", 0.8352, 0.9752, 0.3502], ["O", 0.5455, 0.9911, 0.7382], ["O", 0.8511, 0.3014, 0.1603], ["O", 0.1053, 0.2226, 0.7877], ["O", 0.31, 0.3143, 0.648], ["Ga", 0.1969, 0.1112, 0.1498], ["Ga", 0.8702, 0.8313, 0.2808], ["O", 0.8347, 0.8315, 0.8782], ["O", 0.9164, 0.1678, 0.6391], ["O", 0.6218, 0.3189, 0.9873], ["Ga", 0.0694, 0.4805, 0.4055], ["Ga", 0.9469, 0.5907, 0.6188], ["O", 0.0698, 0.8423, 0.9351], ["Zr", 0.5464, 0.1802, 0.3637], ["O", 0.8786, 0.0701, 0.0987], ["O", 0.3139, 0.0772, 0.7977], ["O", 0.6331, 0.4602, 0.6504], ["Ga", 0.2081, 0.7778, 0.002], ["Ga", 0.1583, 0.3437, 0.8922], ["O", 0.2358, 0.9911, 0.2591], ["O", 0.4338, 0.6312, 0.5245], ["Ga", 0.1558, 0.6149, 0.7761], ["Ga", 0.5243, 0.6831, 0.3762], ["Ga", 0.7707, 0.0399, 0.2125], ["Zr", 0.1513, 0.0167, 0.8515], ["O", 0.8389, 0.712, 0.621], ["Ga", 0.3847, 0.1736, 0.6904], ["O", 0.9552, 0.9212, 0.5498], ["O", 0.6599, 0.705, 0.9537], ["Ga", 0.7851, 0.6082, 0.9921], ["Ga", 0.3831, 0.8944, 0.2495], ["Ga", 0.7042, 0.7198, 0.5366], ["O", 0.0668, 0.3608, 0.0199], ["Ga", 0.9742, 0.208, 0.0785], ["O", 0.2945, 0.388, 0.1747], ["O", 0.3828, 0.8525, 0.5883], ["O", 0.3774, 0.7596, 0.3437], ["O", 0.8818, 0.436, 0.6378], ["O", 0.0927, 0.0767, 0.021], ["O", 0.8763, 0.205, 0.4223], ["O", 0.1758, 0.0762, 0.5093], ["O", 0.4704, 0.8053, 0.8495], ["O", 0.3148, 0.3672, 0.9296], ["O", 0.0655, 0.5087, 0.2393], ["O", 0.2319, 0.7682, 0.1584], ["O", 0.0008, 0.8746, 0.1886], ["O", 0.7942, 0.4775, 0.8926], ["Ga", 0.1539, 0.328, 0.6573], ["O", 0.2743, 0.9169, 0.9435], ["Zr", 0.9296, 0.915, 0.0146], ["Zr", 0.6619, 0.8581, 0.8058], ["Zr", 0.4404, 0.9827, 0.9126], ["O", 0.8842, 0.2499, 0.9448], ["O", 0.6149, 0.8227, 0.4442], ["O", 0.9075, 0.6551, 0.083], ["Zr", 0.8254, 0.0475, 0.5223], ["O", 0.6649, 0.5975, 0.439], ["O", 0.0079, 0.6729, 0.752], ["O", 0.8783, 0.6888, 0.3389], ["O", 0.603, 0.7526, 0.6661], ["O", 0.771, 0.8777, 0.1474], ["O", 0.4562, 0.9022, 0.105], ["O", 0.6529, 0.081, 0.4889], ["Ga", 0.7731, 0.3596, 0.0233], ["Ga", 0.6098, 0.2232, 0.8543], ["O", 0.7455, 0.2492, 0.7677], ["O", 0.899, 0.4516, 0.3715], ["Zr", 0.9377, 0.8512, 0.7251], ["O", 0.9542, 0.0213, 0.8417], ["Ga", 0.3095, 0.0816, 0.4272], ["O", 0.3332, 0.1523, 0.0842], ["Ga", 0.3714, 0.5222, 0.9213], ["Ga", 0.1411, 0.8514, 0.2616], ["Zr", 0.427, 0.7149, 0.6983], ["Ga", 0.1362, 0.3838, 0.1628], ["O", 0.6352, 0.1116, 0.2334], ["O", 0.4248, 0.5359, 0.7666], ["O", 0.6762, 0.324, 0.3922], ["O", 0.1548, 0.8209, 0.423], ["Ga", 0.1176, 0.9341, 0.5408], ["O", 0.1324, 0.4531, 0.7678], ["O", 0.587, 0.7013, 0.2111], ["Zr", 0.6125, 0.8185, 0.082], ["Ga", 0.9063, 0.573, 0.2285], ["O", 0.4458, 0.9991, 0.3658]]}, "structure_after_r2scan": {"lattice_angstrom": [[12.047, 0.06, -0.164], [0.06, 10.712, -0.486], [-0.164, -0.486, 10.962]], "sites_fractional": [["Ga", 0.8873, 0.1761, 0.7943], ["O", 0.473, 0.1578, 0.9403], ["O", 0.233, 0.6285, 0.8995], ["O", 0.7766, 0.9437, 0.6751], ["O", 0.2408, 0.5151, 0.4118], ["O", 0.4232, 0.0844, 0.5702], ["Ga", 0.468, 0.3886, 0.6522], ["Ga", 0.7452, 0.4027, 0.7375], ["O", 0.4925, 0.3399, 0.4796], ["Zr", 0.5461, 0.9448, 0.5707], ["O", 0.0958, 0.2641, 0.216], ["O", 0.6093, 0.9716, 0.9694], ["Zr", 0.4153, 0.293, 0.059], ["Zr", 0.3783, 0.4136, 0.3502], ["O", 0.478, 0.2698, 0.2312], ["O", 0.0813, 0.3204, 0.5033], ["O", 0.5058, 0.2678, 0.7521], ["Zr", 0.2879, 0.6986, 0.4746], ["O", 0.115, 0.9008, 0.7151], ["O", 0.2946, 0.2379, 0.3609], ["Ga", 0.5608, 0.5568, 0.1347], ["Ga", 0.6256, 0.4352, 0.4732], ["O", 0.4627, 0.4887, 0.019], ["O", 0.7038, 0.5116, 0.104], ["Ga", 0.9311, 0.3016, 0.5238], ["Ga", 0.8209, 0.3166, 0.3078], ["O", 0.0644, 0.5885, 0.5503], ["O", 0.2659, 0.6814, 0.6557], ["O", 0.4932, 0.519, 0.2761], ["O", 0.8267, 0.9302, 0.3633], ["O", 0.5777, 0.0207, 0.751], ["O", 0.8693, 0.3733, 0.1641], ["O", 0.1214, 0.2039, 0.7834], ["O", 0.3176, 0.3006, 0.6399], ["Ga", 0.2234, 0.1647, 0.2142], ["Ga", 0.8783, 0.7979, 0.2412], ["O", 0.8358, 0.8477, 0.8811], ["O", 0.9162, 0.1737, 0.6266], ["O", 0.648, 0.2699, 0.9954], ["Ga", 0.0868, 0.4707, 0.4239], ["Ga", 0.9334, 0.5776, 0.629], ["O", 0.0607, 0.8445, 0.9436], ["Zr", 0.5584, 0.1576, 0.3491], ["O", 0.8851, 0.1143, 0.1318], ["O", 0.3108, 0.0595, 0.8033], ["O", 0.6269, 0.4488, 0.643], ["Ga", 0.1943, 0.7731, 0.995], ["Ga", 0.1502, 0.3553, 0.8784], ["O", 0.2345, 0.0059, 0.2831], ["O", 0.439, 0.5962, 0.4986], ["Ga", 0.1498, 0.6073, 0.7277], ["Ga", 0.5291, 0.679, 0.3697], ["Ga", 0.8077, 0.0483, 0.2503], ["Zr", 0.1502, 0.0258, 0.8628], ["O", 0.835, 0.7073, 0.611], ["Ga", 0.3827, 0.1675, 0.7178], ["O", 0.9617, 0.9254, 0.5574], ["O", 0.6631, 0.738, 0.9675], ["Ga", 0.7693, 0.6239, 0.0033], ["Ga", 0.3651, 0.8901, 0.241], ["Ga", 0.751, 0.7131, 0.4694], ["O", 0.0755, 0.3852, 0.0187], ["Ga", 0.9906, 0.2346, 0.0785], ["O", 0.296, 0.4064, 0.1793], ["O", 0.4017, 0.8353, 0.5751], ["O", 0.3866, 0.7595, 0.3379], ["O", 0.8687, 0.4244, 0.6412], ["O", 0.0713, 0.0868, 0.0239], ["O", 0.8643, 0.177, 0.3905], ["O", 0.1873, 0.0937, 0.5425], ["O", 0.4599, 0.8145, 0.8493], ["O", 0.2999, 0.3606, 0.9184], ["O", 0.062, 0.5285, 0.2649], ["O", 0.2315, 0.7795, 0.1602], ["O", 0.0034, 0.8834, 0.1987], ["O", 0.7827, 0.4862, 0.8867], ["Ga", 0.1671, 0.2716, 0.6335], ["O", 0.2616, 0.9149, 0.955], ["Zr", 0.9388, 0.9486, 0.0182], ["Zr", 0.6695, 0.8668, 0.8216], ["Zr", 0.4178, 0.9811, 0.9401], ["O", 0.8944, 0.2662, 0.9437], ["O", 0.6248, 0.8153, 0.4422], ["O", 0.8903, 0.6528, 0.1116], ["Zr", 0.8189, 0.0336, 0.5299], ["O", 0.6627, 0.5802, 0.4196], ["O", 0.006, 0.671, 0.7611], ["O", 0.8584, 0.6762, 0.3453], ["O", 0.6001, 0.7739, 0.6709], ["O", 0.7976, 0.8918, 0.1294], ["O", 0.4505, 0.9143, 0.1119], ["O", 0.6495, 0.0775, 0.4947], ["Ga", 0.77, 0.3635, 0.0109], ["Ga", 0.6073, 0.1835, 0.8483], ["O", 0.7393, 0.2319, 0.7613], ["O", 0.9104, 0.4295, 0.4032], ["Zr", 0.9385, 0.8493, 0.7281], ["O", 0.9544, 0.0279, 0.8336], ["Ga", 0.3149, 0.0965, 0.4459], ["O", 0.3044, 0.1537, 0.0768], ["Ga", 0.3556, 0.5175, 0.9016], ["Ga", 0.1382, 0.8673, 0.2678], ["Zr", 0.4449, 0.7063, 0.6959], ["Ga", 0.1475, 0.4196, 0.1657], ["O", 0.6525, 0.0543, 0.2314], ["O", 0.4277, 0.5286, 0.756], ["O", 0.6804, 0.3117, 0.3622], ["O", 0.162, 0.8298, 0.4298], ["Ga", 0.1126, 0.9483, 0.5568], ["O", 0.1343, 0.4367, 0.7385], ["O", 0.5821, 0.7206, 0.2025], ["Zr", 0.6215, 0.8753, 0.116], ["Ga", 0.9079, 0.54, 0.236], ["O", 0.4418, 0.0188, 0.3508]]}, "run_times": ["r²SCAN and HSE06 on the channel's crystal in our DFT code (8 atoms): 8 s on 16 vCPUs (Intel Xeon).", "melt, quench and vibrations of the glass with PET-MAD, 6 runs (114 atoms): 2,698 to 2,878 s each on 4 vCPUs (AMD EPYC).", "r²SCAN relaxation of the glass in our DFT code, 6 runs (114 atoms): 90 to 799 s each on 16 vCPUs (AMD EPYC, Intel Xeon).", "levels of the glass in our DFT code, once with HSE06 and twice with dielectric-dependent PBE0, 6 runs (114 atoms): 331 to 737 s each on 16 vCPUs (AMD EPYC, Intel Xeon).", "melt and quench of the insulator on the channel with PET-MAD, 10 runs (286 atoms): 660 to 1,537 s each on 16 vCPUs (AMD EPYC, Intel Xeon).", "r²SCAN relaxation of the stack in our DFT code, 10 runs (382 atoms): 188 to 759 s each on 16 vCPUs (AMD EPYC, Intel Xeon)."]}